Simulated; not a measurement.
{"formula": "Tl2Te3", "space_group": "Cc", "property": "band gap", "method": {"name": "HSE06, without phonons or spin–orbit coupling, but for the values that name the coupling", "program": "dft", "known_error": "In our tests on 56 compounds of Tl, Pb or Bi, HSE06 without spin–orbit coupling missed the measured gap by 0.5 eV on average, and was usually too wide."}, "notes": ["HSE06's band edges were sought on its k-mesh, at points where the ground state's bands lie at or near their edges, and where its own levels pointed to a narrower gap. So a place that symmetry doesn't fix is usually taken from those bands, and is only rough.", "The change that spin–orbit coupling makes to the gap is from HSE06 made self-consistent with it.", "In our tests on 16 gaps under 4 eV, HSE06 with the coupling was 0.2 eV narrower than measured on average, and it can be 1 eV narrower in an ionic crystal.", "Coordinates of k are in the reciprocal axes of the conventional cell."], "values": {"band_gap_eV": 0.73, "gap_type": "indirect", "valence_top_at": "near k = (0.42, 0, −0.56)", "conduction_bottom_at": "near k = (0, 0.44, 0)", "least_direct_gap_eV": 1.17, "least_direct_gap_at": "near k = (0.15, 0.54, −0.01)", "band_gap_with_spin_orbit_eV": 0.52, "least_direct_gap_with_spin_orbit_eV": 1.01}, "measured": ["Measured on Tl2Te3 (C2/c): band gap 0.7 eV.", "Measured on Tl2Te3 (C2/c): band gap 0.68 eV.", "Measured on Tl2Te3 (C2/c): band gap 0.7 eV (single crystal, conductivity and Hall effect)."], "structure": {"cell": {"a": 12.005, "b": 6.732, "c": 10.298, "beta": 123}, "sites": [["Tl", "4a", 0, 0.0127, 0], ["Tl", "4a", 0.0747, 0.4112, 0.7403], ["Te", "4a", 0.266, 0.2326, 0.5206], ["Te", "4a", 0.2852, 0.3537, 0.1375], ["Te", "4a", 0.3308, 0.0511, 0.8013]], "relaxed_in": "r²SCAN+rVV10", "starting_structure": "a calculated one from the Materials Project"}, "ground_state": {"method": "r²SCAN+rVV10", "program": "dft", "energy_above_hull_meV_per_atom": 43, "band_gap_eV": 0.51, "band_gap_with_spin_orbit_eV": 0.33, "magnetic_order": "none"}, "notes_on_the_results": {"notes": ["The remaining notes are on the crystal's structure and ground state.", "The crystal lies 43 meV per atom above another structure of this formula, one from the Materials Project in space group C2/c."]}, "run_times": {"this_property": ["HSE06 single point with band energies, 2 runs (10 atoms): 23 s (12 k-points, bands at 5 k-points) and 2.2 min (48 k-points, bands at 12 k-points) on 16 vCPUs.", "HSE06+SOC single point with band energies (10 atoms, 12 k-points, bands at 5 k-points): 6.3 min on 16 vCPUs (Intel Xeon).", "Together these used 2.4 vCPU-hours."]}}